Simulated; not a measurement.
{"formula": "Li2PbRuCl8", "space_group": "P-1", "property": "Mössbauer parameters", "of": {"nucleus": "99Ru"}, "method": {"name": "r²SCAN+rVV10", "program": "dft", "known_error": "In our tests its isomer shifts missed 11 measured ones by 0.06 mm/s on average, of a range of 1.9."}, "notes": ["The parameters are for atoms at rest. Velocities are for the γ ray of 89.4 keV. The coupling is eQVzz, for the excited level's tabulated quadrupole moment Q of +231 mb (Stone, IAEA, INDC(NDS)-0833, 2021).", "The hyperfine field rests on the calculated magnetic order, leaves out its orbital and dipolar parts, which can be as large, and isn't given as a value. In our tests on two oxides, with parallel spins, it was 0.9 and 2.9 times the measured one.", "The isomer shift is against Ru metal, from the density at the nucleus by a straight line that is fitted to the measured shifts of 11 sites. Four of those are complex ions, which we calculated in salts of our own choice. We haven't compared this nucleus's calculated couplings with measured ones.", "Spin–orbit coupling is left out, which can move the gradients at and beside Pb. In our tests it moved some heavy elements' by next to nothing, and Bi's in Bi₂Se₃ by over half.", "The gradients are those of the magnetic state, whose order, uneven filling of the orbitals or slight distortion can give a site a gradient or an asymmetry that the structure's symmetry forbids.", "The gradient at Ru depends on how its open d shell is filled, which spin–orbit coupling, left out here, can change. In our tests on four salts of Fe with nearly degenerate d orbitals, the splittings were mostly 1.6 to 3 times too large.", "The remaining notes are on the crystal's structure and ground state.", "Without a U, the gap in r²SCAN+rVV10 of a compound with moments on an open d shell can be several times too narrow.", "The magnetic orders were compared without spin–orbit coupling, which is strong on Ru, and can change which is lowest.", "r²SCAN+rVV10 can choose the wrong magnetic order, or give one to a crystal that really has none."], "values": {"sites": {"Ru": {"isomer_shift_mm_per_s": -0.4, "quadrupole_coupling_mm_per_s": 1.19, "Vzz_1e21_V_per_m2": 15.4, "asymmetry": 0.7, "Vzz_axis": "at 33° to its shortest bond (to Cl)", "contact_hyperfine_field_T": null}}}, "structure": {"cell": {"a": 6.116, "b": 6.322, "c": 8.067, "alpha": 67.8, "beta": 89.27, "gamma": 79.83}, "sites": [["Li", "2i", 0.4675, 0.3212, 0.1938], ["Pb", "1a", 0, 0, 0], ["Ru", "1b", 0, 0, 0.5], ["Cl", "2i", 0.076, 0.2715, 0.2177], ["Cl", "2i", 0.1423, 0.2128, 0.6407], ["Cl", "2i", 0.3462, 0.7751, 0.5193], ["Cl", "2i", 0.4339, 0.7256, 0.0734]], "relaxed_in": "r²SCAN+rVV10", "starting_structure": "a calculated one from the Alexandria database"}, "ground_state": {"method": "r²SCAN+rVV10", "program": "dft", "energy_above_hull_meV_per_atom": 59, "magnetic_order": "antiferromagnetic"}, "notes_on_the_results": {"notes": ["At Ru the calculation gives a contact hyperfine field of size 31.2 T.", "By Löwdin's projections, Ru's d orbitals hold 6.57 electrons, and dxy + dx²−y² − (dxz + dyz)/2 − dz² is +0.53, with z along the axis of Vzz. These counts move charge from anions to cations, so they compare only between sites with like neighbours, and to about 0.03 electron. A positive imbalance makes Vzz more positive, but uneven p orbitals, which aren't counted, often outweigh it."]}, "run_times": {"this_property": ["r²SCAN+rVV10 single point with electric field gradients (24 atoms, 72 k-points, spin-polarised): 67 s on 16 vCPUs (Intel Xeon).", "r²SCAN+rVV10 single point (24 atoms, 72 k-points, spin-polarised): 35 s on 16 vCPUs (AMD EPYC).", "Together these used 27 vCPU-minutes."]}}